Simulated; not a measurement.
{"material": "amorphous In₄₁Sn₃₆Ga₂₃ oxide", "nominal_atomic_percent": {"Ga": 8.58, "In": 15.3, "O": 62.69, "Sn": 13.43}, "how_its_cells_were_made": "The learned potential PET-MAD-S 1.6 cooled 6 melts of about 100 atoms (starting temperature 3600 to 4000 K) at 80 to 250 K/ps, with its pressure corrected to DFT's, to 45% of their starting temperature, and then to 300 K in a few ps. VASP, in r²SCAN+rVV10 without spin, then relaxed each glass's atoms and volume at 0 K. Springs kept the hot anions from pairing. So fast a quench leaves more disorder than a real glass has, and the composition may really crystallise or unmix.", "cell": "Number 4 of 6. One cell's values scatter about the glass's.", "atoms_in_the_cell": {"Ga": 9, "In": 15, "O": 64, "Sn": 14}, "structure": {"method": "A learned potential's quench, last relaxed in r²SCAN+rVV10 by our DFT code.", "cubic_cell_side_angstrom": 10.906, "positions_angstrom": {"Ga": [[6.6, 1.99, 10.54], [1.42, 3.74, 8.04], [8.75, 7.8, 3.46], [9.93, 5.2, 10.12], [7.87, 5.38, 1.35], [0.23, 0.92, 6.98], [2.43, 1.2, 2.44], [6.64, 9.46, 10.56], [10.79, 3.1, 5.01]], "In": [[7.78, 5.5, 5.35], [4.88, 4.07, 8.06], [2.75, 8.29, 5.36], [5.67, 6.85, 3.07], [2.3, 4.6, 10.67], [4.86, 3.61, 1.85], [9.65, 8.21, 0.05], [3.76, 1.53, 9.97], [7.28, 10.31, 2.4], [3.28, 0.39, 5.18], [6.09, 8.36, 5.72], [8.55, 3.24, 7.74], [0.29, 3.39, 1.55], [9.17, 8.48, 7.08], [6.14, 0.43, 7.71]], "O": [[7.99, 6.11, 3.07], [3.89, 7.99, 3.47], [8.38, 6.4, 10.78], [7.19, 0.18, 9.71], [3.7, 7.5, 1.01], [1.91, 0.8, 9.3], [3.74, 0.06, 3.15], [0.06, 6.79, 10.08], [4.51, 10.61, 8.89], [4.95, 1.25, 6.14], [1.56, 9.84, 4.65], [6.74, 4.11, 6.84], [0.53, 4.12, 9.65], [7.59, 1.66, 6.55], [8.91, 5.18, 8.54], [5.56, 2.23, 8.89], [10.13, 8.06, 2.24], [10.24, 1.39, 5.3], [5.55, 9.83, 1.19], [9.29, 9.84, 3.91], [5.93, 8.0, 9.7], [6.98, 3.7, 1.57], [1.62, 9.06, 9.67], [5.1, 1.87, 0.64], [2.37, 2.77, 1.44], [5.87, 5.5, 9.15], [7.3, 9.9, 6.47], [1.97, 0.16, 6.83], [5.83, 6.39, 5.04], [2.95, 0.02, 0.68], [8.1, 2.76, 9.82], [0.1, 7.52, 7.14], [7.97, 9.1, 0.88], [2.17, 2.0, 4.18], [0.77, 0.26, 2.14], [9.93, 1.64, 8.3], [1.43, 7.0, 4.4], [9.4, 7.1, 5.11], [0.94, 2.69, 6.68], [10.02, 2.97, 3.21], [1.74, 8.64, 2.02], [3.01, 6.26, 9.52], [10.87, 1.77, 0.2], [9.96, 10.31, 6.76], [4.38, 9.5, 5.87], [9.69, 4.45, 5.91], [4.27, 4.61, 0.21], [1.3, 5.38, 1.46], [1.49, 5.45, 7.29], [6.11, 6.23, 1.21], [3.04, 3.38, 8.92], [8.58, 8.37, 9.07], [7.46, 7.12, 6.95], [7.42, 0.95, 3.85], [10.16, 10.23, 10.46], [4.75, 2.83, 3.75], [1.1, 4.46, 4.56], [2.77, 8.15, 7.45], [9.53, 4.42, 0.87], [6.97, 8.58, 3.67], [8.04, 1.19, 1.17], [3.65, 5.22, 3.14], [7.42, 3.62, 4.3], [4.19, 3.93, 6.08]], "Sn": [[7.49, 6.67, 8.93], [4.79, 6.52, 10.57], [1.05, 10.89, 0.02], [8.63, 0.23, 5.44], [8.14, 2.54, 2.73], [3.03, 3.81, 4.49], [2.34, 6.71, 2.5], [2.73, 10.0, 8.3], [1.44, 7.17, 8.65], [0.2, 6.01, 5.75], [6.0, 2.78, 5.42], [0.3, 9.53, 3.2], [3.71, 9.41, 1.85], [9.23, 1.11, 10.16]]}}, "density": {"method": "The volume that VASP's r²SCAN+rVV10 gave after the learned potential's quench.", "known_error": "It was 4% from the measured density (root mean square) in 45 oxide glasses and dense films.", "g_per_cm3": 6.45}, "thermal_conductivity": {"method": "Calculated by the harmonic theory of Allen and Feldman, in r²SCAN+rVV10 without spin, by our plane-wave PAW DFT code. That relaxed the cell's atoms again at its volume, to 0.003 eV/Å, and found its force constants by perturbation theory, at 500 eV and Γ. They were interpolated to 4×4×4 wavevectors, with the long-ranged forces of the Born charges. A mode's diffusivity sums its couplings to the others by the heat flux, and we gave that sum's delta function a Gaussian's standard deviation of 1.1 meV, which is four spacings of the lower half of the modes. The modes have Bose–Einstein statistics, and the structure is frozen at every temperature. Anharmonicity, the long free paths of sound waves, any electrons' heat and a film's interfaces are left out.", "known_error": "It usually reads low, and it failed its check on films. For about 55 bulk oxide glasses at room temperature, it gave a median 0.8 of the measured value, and 0.65 to 1.1 for eight in ten. About a quarter of those were measured as diffusivities, which we multiplied by our own heat capacities. For 19 oxide and nitride films the median was 0.8 too, but that range was 0.5 to 1.6, and it predicted the changes between one laboratory's films no better than assuming none. In–Zn and In–Ga–Zn oxides read 0.45 to 0.75, and no oxide of Hf or Zr could be checked. Other temperatures are nearly unchecked, and the cold values can be much lower still, as Si₃N₄'s was at 100 K.", "at_300_k_w_per_m_k": 0.798, "along_x_y_and_z_at_300_k_w_per_m_k": [0.841, 0.784, 0.769], "by_temperature_w_per_m_k": {"100 K": 0.433, "150 K": 0.576, "200 K": 0.677, "250 K": 0.748, "300 K": 0.798, "400 K": 0.86, "500 K": 0.894, "600 K": 0.914}}, "dielectric_response": {"method": "Perturbation theory in r²SCAN+rVV10 by our DFT code, on a shifted 2×2×2 mesh, with the ions' part from the harmonic modes at Γ. One soft mode can dominate that part in a cell.", "known_error": "These weren't themselves checked against measurements. In 356 oxide cells both constants were a median 2% above those of a method in VASP, whose static constant erred by about 25% against measured oxides. That one was 1.6 to 1.8 times too high for five of nine films with much La or Zr, and only 0.4 to 0.6 of the four highest measured constants, those of Nb₂O₅, SrTa₂O₆, LaLuO₃ and a bismuth borate.", "electronic_dielectric_constant": 4.2, "static_dielectric_constant": 13.4, "mean_born_charges_e": {"Ga": 3.06, "In": 3.31, "O": -2.08, "Sn": 4.01}}, "notes_on_the_results": {"remarks": ["1 of the 6 melts showed Bragg peaks at first, and ended amorphous only when cooled again, faster."]}, "run_times": ["r²SCAN+rVV10 relaxation, perturbation theory with a field and Allen–Feldman sums in our DFT code (102 atoms): 635 s on 16 vCPUs (AMD EPYC)."]}